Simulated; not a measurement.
{"formula": "Ca2Rh3AlSi4", "space_group": "P-4m2", "property": "optical response and colour of a metal", "method": {"name": "r²SCAN", "program": "dft", "known_error": "In our tests on 21 metals, its reflectance near 633 nm missed the measured one by 4 percentage points in the median, but by 19 to 28 in copper, TiN and AuAl₂, and in an earlier test by 38 in VN."}, "notes": ["The spectrum is that of independent particles, without local fields or spin–orbit coupling. The free electrons' damping isn't calculated, but taken as 0.1 eV. The transitions between bands are smeared by 0.1 eV, and their lifetimes, which would smooth peaks and dips, are left out.", "A reflectance is a flat surface's at normal incidence, and the colour is that of its mirror reflection in daylight. They and ε are means over polarisations. The film is free-standing and has that mean ε, and the sunlight is AM1.5G. The sphere is far smaller than the wavelength, and a value for a range is a mean over photon energy.", "The lowest plasmon is taken as the first energy at which ε₁ rises through zero with an ε₂ under 2, or under 5 if that zero is sharp. The strongest peak of energy loss can lie far higher. Over 8 eV ε₁ often grazes zero, so the plasmon can be many eV wide, and another zero could have counted. Its energy hasn't been tested against measurement."], "values": {"unscreened_plasma_energy_of_free_electrons_eV": 4.64, "least_unscreened_plasma_energy_over_polarisations_eV": 2.68, "polarisation_of_plasmon_and_onset": "across c", "lowest_plasmon_eV": 17.12, "interband_onset_eV": null, "reflectance_percent": {"450 nm": 41, "550 nm": 50, "633 nm": 67, "650 nm": 68}, "permittivity_at_633_nm": {"ε1": -9.4, "ε2": 10}, "interband_ε2": {"0.5 eV": 94, "0.75 eV": 53, "1 eV": 40, "1.25 eV": 25, "1.5 eV": 17, "2 eV": 9.0, "3 eV": 8.0, "5 eV": 6.2}, "plasmonic_quality_−ε1/ε2_at_633_nm": 0.95, "colour_CIELAB": {"L*": 78, "a*": 7, "b*": 13, "C*": 15}, "sunlight_absorbed_by_an_opaque_piece_percent": 35, "daylight_through_a_10_nm_film_percent": 43, "width_of_hyperbolic_range_eV": 0.0, "absorption_of_a_small_sphere_in_water_um2_per_um3": {"400 to 700 nm": 28, "700 to 1350 nm": 4.4}, "mean_interband_ε2_from_800_to_2500_nm": 40}, "structure": {"cell": {"a": 4.031, "c": 10.427}, "sites": [["Ca", "2g", 0, 0.5, 0.2544], ["Rh", "1a", 0, 0, 0], ["Rh", "2g", 0, 0.5, 0.6231], ["Al", "1b", 0.5, 0.5, 0], ["Si", "1c", 0.5, 0.5, 0.5], ["Si", "1d", 0, 0, 0.5], ["Si", "2g", 0, 0.5, 0.8572]], "relaxed_in": "r²SCAN", "starting_structure": "a calculated one from the Alexandria database"}, "ground_state": {"method": "r²SCAN", "program": "dft", "energy_above_hull_meV_per_atom": 92, "magnetic_order": "none"}, "notes_on_the_results": {"notes": ["The free electrons' plasma energy is 4.64 eV (5.4 across c and 2.7 along c). The plasmon is given for light polarised across c, where the crystal conducts best. That polarisation's ε₁ first rises through zero at 3.01 eV, but with an ε₂ of 7.4 that is too damped to count as a plasmon. The lowest zero that is sharp, or has little loss, is the plasmon at 17.12 eV.", "Up to 8 eV, the mean ε₂ of the transitions between bands has a local peak of 7.8 at 7.6 eV. For light polarised across c, the ε₂ of the transitions between bands is already over 1 at 0.3 eV, the lowest energy that is looked at, so no onset is given. A clear window, in which it stays under 1 just above the plasmon, is looked for only where the plasmon lies under 5 eV.", "The absorption of a small sphere of it in water has no strong, clear peak between 0.5 and 5 eV, but rises to 56 μm² per μm³ by 5 eV. The sphere's plasmon needs ε₁ near −3.5 and a small ε₂.", "From 5.69 eV to 6.40 eV, ε₁ is negative for one polarisation and positive for another, and that is the widest of several such stretches. But to count as hyperbolic it has to be larger in size than ε₂ in both, and no such range is 0.05 eV wide. Within that stretch it comes nearest at 6.24 eV, where ε is 0.92 + 5.4i across c and −0.33 + 5.5i along c."]}, "run_times": {"this_property": ["r²SCAN single point with independent-particle optics (10 atoms, 384 k-points, 192-point k-mesh for the optics, 125 bands, k·p interpolation between the k-points): 78 s on 4 vCPUs (AMD EPYC)."]}}